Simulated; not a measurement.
{"formula": "AlN", "space_group": "F-43m", "property": "a first look at the phonon spectrum and its stability", "method": {"name": "harmonic phonons in a learned potential, starting from the crystal as relaxed in r²SCAN", "program": "the learned potential PET-MAD", "settings": {"potential": "PET-MAD"}, "run_in": "PET-MAD", "by_quantity": ["standard entropy: PET-MAD, harmonic, on a structure that the potential relaxed and DFT didn't, at 298 K", "heat capacity: PET-MAD, harmonic, at constant volume, on a structure that the potential relaxed and DFT didn't, at 298 K", "highest phonon at Γ without LO–TO splitting: PET-MAD, harmonic, on a structure that the potential relaxed and DFT didn't"], "in_general": "The potential, and not DFT, relaxes the crystal. Force constants come from moving each atom in a supercell. A potential has no electric fields or spins, so the LO–TO splitting is missing. In PET-MAD, 14 of 217 non-magnetic crystals known at room temperature have imaginary modes, and nine in ten of the stable ones' entropies lie within 8% of measured ones (CRC Handbook; Robie and Hemingway, 1995). The potential gives the forces, and no DFT is run. Our own scripts relax the crystal, and find the force constants and frequencies at the calculated wavevectors. phonopy interpolates, and the scripts sum over its modes."}, "notes": ["Harmonic phonons in the learned potential PET-MAD, which learned r²SCAN, from moving each atom in a supercell at least 15 Å across. The potential itself relaxed the crystal, to 10.43 Å³ per atom, and every value here is for that structure, which DFT didn't relax. The potential has no electric fields, so a polar insulator's LO–TO splitting is missing, and the top of its spectrum may be too low.", "Dispersion: every mode's frequency in cm⁻¹ along three lines from Γ, in the reciprocal axes of the conventional cell, up to the wave that doubles the primitive cell. A point with * is interpolated."], "values": {"has_no_imaginary_phonon_by_a_learned_potential": true, "lowest_optical_phonon_at_Γ_(negative_if_imaginary)_by_a_learned_potential_in_cm⁻¹": 661, "highest_phonon_at_Γ_without_the_LO_shift_by_a_learned_potential_in_cm⁻¹": 661, "lowest_phonon_among_the_waves_that_double_the_cell_(negative_if_imaginary)_by_a_learned_potential_in_cm⁻¹": 237, "most_imaginary_phonon_(negative_or_0_if_there_is_none)_by_a_learned_potential_in_cm⁻¹": 0, "top_of_the_phonon_spectrum_by_a_learned_potential_in_cm⁻¹": 869, "mean_phonon_frequency_by_a_learned_potential_in_cm⁻¹": 528, "ratio_of_the_lowest_phonon_gap's_upper_edge_to_its_lower_(1_if_there_is_no_gap)_by_a_learned_potential": 1.09, "zero-point_energy_by_a_learned_potential_in_meV_per_atom": 98.3, "vibrational_entropy_at_298_K_by_a_learned_potential_in_J/(K·mol_of_atoms)": 9.9, "harmonic_heat_capacity_at_298_K_by_a_learned_potential_in_J/(K·mol_of_atoms)": 14.9}, "structure": {"cell": {"a": 4.37}, "sites": [["Al", "4a", 0, 0, 0], ["N", "4c", 0.25, 0.25, 0.25]], "relaxed_in": "r²SCAN", "starting_structure": "a calculated one from the Materials Cloud three-dimensional crystals database, as copied in the data set Massive Atomic Diversity"}, "notes_on_the_results": {"notes": ["Stability: no mode is imaginary at the wavevectors that were calculated, and the interpolation finds none between them, though it can miss a weak instability to a uniform strain.", "At Γ the optical modes are at 661 (×3) cm⁻¹. The whole spectrum's top is 869 cm⁻¹.", "On the zone's boundary, where a wave doubles the cell, the lowest mode at each point is 237 cm⁻¹ at L and 350 cm⁻¹ at X. The softest has 71% of its kinetic energy on Al and 29% on N, and moves the atoms mostly across the wavevector. Al moves furthest.", "Branches, with each element's share of their kinetic energy: 3 from 0 to 590 cm⁻¹ (79% Al, 21% N); 3 from 644 to 869 cm⁻¹ (79% N, 21% Al). The gap between them is 54 cm⁻¹ wide, and the frequency of its upper edge is 1.09 times that of its lower edge.", "The mean frequency is 528 cm⁻¹. By element it is 436 for Al and 621 for N. At 298 K the root-mean-square displacement along one axis is 0.054 Å for Al and 0.057 Å for N.", "The zero-point energy is 98.3 meV per atom, and the vibrational free energy, with it, is 88 meV per atom at 298 K, 35 at 600 K and −86 at 1000 K. At 298 K the entropy is 9.9 and the heat capacity at constant volume 14.9 J/(K·mol of atoms), which is 60% of 3R. These leave out anharmonicity, thermal expansion and any part of the electrons or spins.", "Along (ζ, 0, 0), ζ = 0: 0 (×3), 661 (×3); ζ = 1/4*: 155 (×2), 171, 668 (×2), 793; ζ = 1/2: 256 (×2), 351, 662 (×2), 844; ζ = 3/4*: 325 (×2), 506, 660 (×2), 778; ζ = 1: 350 (×2), 590, 661 (×2), 720.", "Along (ζ, ζ, 0), ζ = 0: as above; ζ = 1/4: 130, 203, 280, 653, 664, 859; ζ = 1/2: 250, 370, 464, 644, 684, 777; ζ = 3/4: 326, 429, 536, 652, 677, 722; ζ = 1: 350 (×2), 590, 661 (×2), 720.", "Along (ζ, ζ, ζ), ζ = 0: as above; ζ = 1/8*: 105 (×2), 191, 662 (×2), 782; ζ = 1/4*: 176 (×2), 357, 660 (×2), 856; ζ = 3/8*: 219 (×2), 518, 653 (×2), 779; ζ = 1/2: 237 (×2), 588, 648 (×2), 737."]}, "run_times": {"this_calculation": ["The learned potential PET-MAD, relaxation, and finite-displacement phonons in a supercell (256 atoms, 12 displacements): 15 s on 4 vCPUs (AMD EPYC).", "phonopy, phonon spectrum and thermal properties from given force constants (2 atoms): 1 s on 4 vCPUs (AMD EPYC).", "phonopy, phonon dispersion from given force constants (2 atoms): 1 s on 4 vCPUs (AMD EPYC).", "Together these used 68 vCPU-seconds."]}}